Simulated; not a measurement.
{"formula": "NaWSbO6", "space_group": "Imma", "property": "effective masses", "method": {"name": "r²SCAN without spin–orbit coupling or phonons, as the bare bands' conductivity masses, averaged over each edge's carriers at 300 K", "program": "The DFT code and BoltzTraP2 26.3.1", "known_error": "We have no test on bands as narrow as its holes', whose masses depend strongly on the functional, and whose real carriers often hop as small polarons, while in our tests the electrons' masses of 12 semiconductors were 8% off HSE06's."}, "notes": ["A carrier's mass is the harmonic mean over directions.", "The distance to the next band is the least at one k-point, among the states within 0.1 eV of the edge.", "Spin–orbit coupling on its heavy atoms can change the masses markedly.", "Coordinates of k are in the reciprocal axes of the conventional cell.", "The remaining notes are on the crystal's structure and ground state.", "In a wide-gap oxide of Ti, V, Nb, Ta, Mo or W, the gap in r²SCAN is typically 0 to 15% below the measured edge of absorption, by our tests.", "With spin–orbit coupling a gap in r²SCAN is usually too narrow, so it needn't be nearer the real one than the gap without."], "caution": "Some of these results are doubtful; see the notes after them.", "structure": {"cell": {"a": 7.185, "b": 7.312, "c": 10.272}, "sites": [["Na", "4a", 0, 0, 0], ["W", "4b", 0, 0, 0.5], ["Sb", "4c", 0.25, 0.25, 0.25], ["O", "4e", 0, 0.25, 0.1707], ["O", "4e", 0, 0.25, 0.5542], ["O", "16j", 0.1899, 0.0581, 0.3779]], "relaxed_in": "r²SCAN", "starting_structure": "a calculated one from the Materials Project"}, "values": {"electron_mass_mₑ": 2.2, "electron_masses_by_direction_mₑ": {"along c": 1.8, "along b": 1.9, "along a": 3.6}, "electron_density_of_states_mass_mₑ": 3.6, "effective_density_of_conduction_states_at_300_K_per_cm3": 1.7e+20, "conduction_bottom_at": "Γ", "distance_to_the_next_conduction_band_eV": 0.01, "hole_mass_mₑ": 3.5, "hole_masses_by_direction_mₑ": {"along b": 1.9, "along c": 5.0, "along a": 8.1}, "hole_density_of_states_mass_mₑ": 7.0, "effective_density_of_valence_states_at_300_K_per_cm3": 4.7e+20, "valence_top_at": "near k = (0, 0.67, 0)", "distance_to_the_next_valence_band_eV": 0.0}, "ground_state": {"method": "r²SCAN", "program": "dft", "energy_above_hull_meV_per_atom": 22, "magnetic_order": "none"}, "notes_on_the_results": {"notes": ["With spin–orbit coupling the conduction bottom is at the zone-boundary point k = (0, 0, 1), so the electrons' masses may differ from these."]}, "run_times": {"this_property": ["r²SCAN single point with band energies, 6 runs (18 atoms, 48 k-points): from 4 s (bands at 38 k-points) to 44 s (bands at 320 k-points) on 16 vCPUs, summing to 2.6 min.", "r²SCAN single point with band energies (18 atoms, 48 k-points, bands at 1 k-point): 12 s on 4 vCPUs (Intel Xeon).", "BoltzTraP2, band interpolation and Boltzmann transport (18 atoms, 8 bands, 550 irreducible k-points): 18 s on 4 vCPUs (AMD EPYC).", "Together these used 43 vCPU-minutes."]}}